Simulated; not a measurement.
{"formula": "RhRuS4", "space_group": "P2_1/c", "property": "pair of antisites", "of": {"defect": "Rh and Ru on each other's sites", "charge": 0}, "method": {"name": "r²SCAN supercell, relaxed in a fixed cell", "program": "dft", "known_error": "It wasn't checked against measurement; in our tests larger cells changed it by up to 0.52 eV, and may change it by more where the two atoms aren't neighbours or leave their sites."}, "notes": ["Two nearby atoms of unlike elements, from among Rh and Ru, were exchanged in an antiferromagnetic supercell of 96 atoms that repeats every 11.4 Å, and all atoms were relaxed in the fixed cell."], "caution": "The crystal's structure or ground state is in some doubt; see the notes after the results.", "values": {"energy_to_exchange_two_nearby_atoms_eV": 0.08}, "structure": {"cell": {"a": 5.652, "b": 5.678, "c": 5.703, "beta": 89.45}, "sites": [["Rh", "2a", 0, 0, 0], ["Ru", "2d", 0.5, 0, 0.5], ["S", "4e", 0.1148, 0.109, 0.393], ["S", "4e", 0.3913, 0.6159, 0.3844]], "relaxed_in": "r²SCAN", "starting_structure": "a calculated one from the Materials Project"}, "ground_state": {"method": "r²SCAN", "program": "dft", "energy_above_hull_meV_per_atom": 53, "magnetic_order": "antiferromagnetic"}, "notes_on_the_results": {"notes": ["The cheapest pair is Rh–Ru (4.03 Å), whose exchange takes 0.08 eV.", "The mean distance to the atoms that were nearest to each site goes from 2.40 to 2.36 Å with Ru on Rh's site (6 S) and from 2.36 to 2.39 Å with Rh on Ru's site (6 S).", "The exchanged atoms' moments: Rh +0.0 μB, against −0.4 on its own site. Each is counted in a sphere whose size follows the atom's shortest bond, so part of a change can come from that. It has a net moment of 1.12 μB.", "A learned potential (PET-OMat) gave DFT its first guesses, and found no other low minimum by pushing the atoms around this pair, leaving aside any in which it goes back. Also relaxed: Rh–Ru (4.01 Å), at the same energy; Rh–Ru (4.00 Å), 0.01 eV higher.", "The remaining notes are on the crystal's structure and ground state.", "DFT often gives a metal weak moments that the real one lacks, so this one's may not be real.", "The ground state leaves out spin–orbit coupling, which is strong on Rh, and can change or remove the moments, and with them the order and any gap."]}, "run_times": {"this_property": ["The learned potential PET-OMat, relaxations of a supercell with an antisite pair (96 atoms, 3 defect positions): 37 s on 16 vCPUs (AMD EPYC).", "r²SCAN relaxation in a fixed cell, 4 runs (96 atoms, 20 k-points, spin-polarised, 4 steps): 4.2 to 7.0 min each on 16 vCPUs (AMD EPYC), summing to 21 min.", "r²SCAN single point, 14 runs (spin-polarised): from 20 s (24 atoms, 80 k-points) to 4.3 min (96 atoms, 20 k-points) on 16 vCPUs, summing to 47 min.", "r²SCAN single point, 3 runs (96 atoms, 108 k-points, spin-polarised): 8.4 to 12 min each on 32 vCPUs, summing to 30 min.", "Together these used 34 vCPU-hours.", "Its runs, timed or not, include those on the perfect crystal."]}}